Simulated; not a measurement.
{"formula": "GdLu3S6", "space_group": "P2_1/m", "property": "band gap", "method": {"name": "HSE06, without phonons or spin–orbit coupling", "program": "dft", "known_error": "In our tests on 150 semiconductors to which it gave 1 to 4 eV, HSE06 missed the measured gap by 0.3 eV on average, and was up to about 1 eV too narrow in ionic ones."}, "notes": ["HSE06 with spin–orbit coupling isn't set up here for magnets.", "The remaining notes are on the crystal's structure and ground state.", "r²SCAN can choose the wrong magnetic order, or give one to a crystal that really has none."], "caution": "The crystal's structure or ground state is in some doubt; see the notes after the results.", "structure": {"cell": {"a": 10.881, "b": 3.884, "c": 11.114, "beta": 109.04}, "sites": [["Gd", "2e", 0.0472, 0.25, 0.1941], ["Lu", "2e", 0.161, 0.25, 0.5859], ["Lu", "2e", 0.4383, 0.25, 0.333], ["Lu", "2e", 0.6815, 0.25, 0.0014], ["S", "2e", 0.1153, 0.25, 0.9635], ["S", "2e", 0.3948, 0.25, 0.5602], ["S", "2e", 0.4769, 0.25, 0.1126], ["S", "2e", 0.7379, 0.25, 0.7728], ["S", "2e", 0.8038, 0.25, 0.2507], ["S", "2e", 0.9188, 0.25, 0.5945]], "relaxed_in": "r²SCAN", "starting_structure": "a measured one from the Crystallography Open Database"}, "values": {"band_gap_eV": 1.77, "gap_type": "direct", "valence_top_at": "Γ", "conduction_bottom_at": "Γ", "least_direct_gap_eV": 1.77, "band_gap_with_spin_orbit_eV": null}, "ground_state": {"method": "r²SCAN", "program": "dft", "energy_above_hull_meV_per_atom": 3, "band_gap_eV": 1.28, "magnetic_order": "ferromagnetic", "kind_of_order_is_decided_in_this_method": false}, "notes_on_the_results": {"notes": ["Both edges belong to the majority spin.", "The remaining notes are on the crystal's structure and ground state.", "The magnetic order is undecided, since the lowest states are too close to rank with confidence.", "The gap depends on the order: in r²SCAN and on the same k-points, another state, with opposed spins and no net moment, has a gap that is 0.05 eV wider."]}, "run_times": {"this_property": ["HSE06 single point with band energies (20 atoms, 18 k-points, bands at 3 k-points, spin-polarised): 96 s on 16 vCPUs (AMD EPYC).", "PBEsol+U single point (20 atoms, 8 k-points, spin-polarised): 17 s on 4 vCPUs (AMD EPYC).", "HSE06 single point (20 atoms, 18 k-points, spin-polarised): 5.8 min on 16 vCPUs (AMD EPYC).", "Together these used 2.0 vCPU-hours."]}}